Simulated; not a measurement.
{"formula": "YbB4", "space_group": "P4/mbm", "property": "plasma frequency and Fermi velocity", "method": {"name": "r²SCAN", "program": "The DFT code and BoltzTraP2 26.3.1", "known_error": "In our tests on 28 metals, its plasma frequencies missed the measured ones by 13% in the median and were mostly too high, most of all in the magnets Fe and FeSn, at 1.7 and 2.6 times the measured."}, "notes": ["BoltzTraP2 interpolated the bands from 1548 irreducible k-points. The sums over the Fermi surface are at 300 K, without spin–orbit coupling, averaged over magnetic domains. The plasma frequency is Drude's, unscreened. All electrons are taken to have one mean free path λ, which isn't calculated. Correlations that make electrons heavier are left out.", "These are the figures of the magnetic order that is given, and can change much with that order.", "The remaining notes are on the crystal's structure and ground state.", "r²SCAN binds trivalent Yb too weakly, by about 0.6 eV for each Yb atom beyond its usual error, and divalent YbCl₂ by 0.4, in our tests against measurement. It also puts Yb's filled 4f levels too high, which narrows the gap of a compound of divalent Yb or closes it."], "caution": "The crystal's structure or ground state is in some doubt; see the notes after the results.", "values": {"plasma_frequency_eV": 1.6, "rms_fermi_velocity_1e5_m_per_s": 1.58, "resistivity_times_mean_free_path_1e-16_ohm_m2": 37.3, "lowest_plasma_frequency_eV": 1.56, "highest_plasma_frequency_eV": 1.62, "resistivity_times_mean_free_path_along_best_axis_1e-16_ohm_m2": 32.5, "resistivity_times_mean_free_path_along_worst_axis_1e-16_ohm_m2": 40.2}, "structure": {"cell": {"a": 7.084, "c": 4.006}, "sites": [["Yb", "4g", 0.1847, 0.6847, 0], ["B", "4e", 0, 0, 0.203], ["B", "4h", 0.4134, 0.9134, 0.5], ["B", "8j", 0.0372, 0.1762, 0.5]], "relaxed_in": "r²SCAN", "starting_structure": "a calculated one from the Materials Project"}, "ground_state": {"method": "r²SCAN", "program": "dft", "energy_above_hull_meV_per_atom": 0, "magnetic_order": "antiferromagnetic", "kind_of_order_is_decided_in_this_method": false}, "notes_on_the_results": {"notes": ["The plasma frequency is 1.62 eV in the ab plane and 1.56 along c, with a root mean square of 1.60. On their own k-mesh, these sums have 0.40 states per eV and atom at the Fermi level.", "The resistivity times λ is 40.2 × 10⁻¹⁶ Ω m² in the ab plane and 32.5 along c, with a harmonic mean of 37.3.", "The remaining notes are on the crystal's structure and ground state.", "The magnetic order is undecided, since the lowest states are too close to rank with confidence. DFT often gives a metal weak moments that the real one lacks, so this one's may not be real.", "Spin–orbit coupling takes the ground state's density of states at the Fermi level from 0.47 to 0.77 per eV per atom. So large a change may come from a sharp peak, and is then unreliable.", "Spin–orbit coupling takes the ground state's largest spin moment from 0.26 to 0.15 μB."]}, "run_times": {"this_property": ["r²SCAN single point with band energies, 21 runs (40 atoms, 216 k-points, spin-polarised): from 94 s (bands at 50 k-points) to 5.5 min (bands at 221 k-points) on 16 vCPUs, summing to 58 min.", "BoltzTraP2, band interpolation and Boltzmann transport, 5 runs (40 atoms): from 10 s (44 bands, 108 irreducible k-points) to 30 s (48 bands, 1,548 irreducible k-points) on 4 vCPUs (Intel Xeon), summing to 79 s.", "Together these used 15 vCPU-hours."]}}